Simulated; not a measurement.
{"formula": "Nb12WO33", "space_group": "C2", "property": "surface energy and band edges", "of": {"face": "(1 1 0)", "terminations": ["half a plane of O, with O at 0.10 Å and NbO at 0.33 Å beneath it as cut", "half a plane of O, with 2 O at 0.28 Å and O at 0.52 Å beneath it as cut"]}, "method": {"name": "r²SCAN on a slab", "program": "dft"}, "notes": ["The cut leaves half of one plane on each side, and a face that ends in a whole plane can have very different values.", "The cut breaks 7.6 Nb–O (1.82 to 2.17 Å) bonds per nm², for the two new faces together.", "The slab's two sides differ, so its energy and stress are their means, and any pair of numbers is in the order of the terminations.", "The slab is bare and stoichiometric. A learned potential (PET-OMat) chose its cut.", "The values leave out spin–orbit coupling.", "The remaining notes are on the crystal's structure and ground state.", "The gap in r²SCAN is typically 20 to 30% too narrow, by our tests."], "caution": "Some of these results are doubtful; see the notes after them.", "structure": {"cell": {"a": 22.432, "b": 3.822, "c": 17.837, "beta": 123.4}, "sites": [["Nb", "4c", 0.035, 0.0085, 0.2867], ["Nb", "4c", 0.0828, -0.0323, 0.619], ["Nb", "4c", 0.1311, 0.5122, 0.2324], ["Nb", "4c", 0.1333, 0.9962, 0.9543], ["Nb", "4c", 0.2011, 0.0061, 0.5262], ["Nb", "4c", 0.248, 0.5003, 0.1375], ["W", "2a", 0, 0.2537, 0], ["O", "2b", 0, -0.0071, 0.5], ["O", "4c", 0.0241, 0.0035, 0.6735], ["O", "4c", 0.0338, 0.5079, 0.0986], ["O", "4c", 0.0496, 0.0037, 0.8442], ["O", "4c", 0.0496, 0.5077, 0.2708], ["O", "4c", 0.072, 1.0018, 0.0137], ["O", "4c", 0.0903, 0.494, 0.6313], ["O", "4c", 0.1055, 0.0087, 0.2316], ["O", "4c", 0.1223, 0.007, 0.4038], ["O", "4c", 0.1479, 0.0019, 0.5749], ["O", "4c", 0.1494, 0.5006, 0.9908], ["O", "4c", 0.1748, -0.0022, 0.7504], ["O", "4c", 0.1793, 0.5054, 0.1763], ["O", "4c", 0.1969, 0.0029, 0.9189], ["O", "4c", 0.2067, 0.5074, 0.349], ["O", "4c", 0.2218, 0.5063, 0.5195], ["O", "4c", 0.2243, 1.0013, 0.1029]], "relaxed_in": "r²SCAN", "starting_structure": "a calculated one from the Materials Project", "slab": {"atoms": 230, "thickness_A": 18.7, "surface_cell": {"a": 11.38, "b": 15.08, "gamma": 96.5}}}, "values": {"mean_surface_energy_J_per_m2": null, "ionisation_energy_eV": null, "electron_affinity_eV": null}, "ground_state": {"method": "r²SCAN", "program": "dft", "energy_above_hull_meV_per_atom": 0, "magnetic_order": "none"}, "notes_on_the_results": {"notes": ["As cut, the slab has an electric field inside, from a polar cut or from charge that passes between its sides, and it wasn't relaxed. Another termination of this face needn't have one. Such a field tilts a slab's levels, and makes its energy depend on its thickness. So its figures are unreliable, and none is given as a value."], "on_the_method": {"known_error": "None applies, since it gives no value."}}, "run_times": {"this_property": ["The learned potential PET-OMat, first guess at the structure, which DFT may not use (46 atoms): 10 s on 4 vCPUs (Intel Xeon).", "The learned potential PET-OMat, screening and relaxations of candidate slabs, 6 runs: from 20 s (at most 128 atoms) to 13 min (at most 200 atoms, 7 faces) on 16 vCPUs, summing to 48 min.", "r²SCAN relaxation in a fixed cell, 4 runs (cell with vacuum): from 99 s (92 atoms, 5 k-points, 11 steps) to 13 min (184 atoms, 6 k-points, 21 steps) on 16 vCPUs (AMD EPYC), summing to 19 min.", "r²SCAN single point, 23 runs: from 24 s (46 atoms, 28 k-points) to 7.9 min (92 atoms, 200 k-points) on 16 vCPUs (AMD EPYC), summing to 68 min.", "r²SCAN single point, 3 runs (cell with vacuum): from 7.5 min (184 atoms, 40 k-points) to 10 min (230 atoms, 20 k-points) on 32 vCPUs (AMD EPYC), summing to 27 min.", "r²SCAN single point with band energies, 4 runs: from 19 s (46 atoms, 24 k-points, bands at 1 k-point) to 10 min (184 atoms, 16 k-points, bands at 15 k-points, cell with vacuum) on 16 vCPUs (AMD EPYC), summing to 16 min.", "HSE06 single point with band energies (46 atoms, 24 k-points, bands at 2 k-points): 92 s on 32 vCPUs (AMD EPYC).", "HSE06 single point (92 atoms, 4 k-points, cell with vacuum): 96 min on 32 vCPUs (AMD EPYC).", "HSE06 single point (92 atoms, 5 k-points, cell with vacuum): 2.9 h on 16 vCPUs (AMD EPYC).", "Together these used 154 vCPU-hours.", "These runs were for 7 cuts of its faces together."]}}